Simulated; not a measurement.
{"formula": "Ac2MgGeO6", "space_group": "P4/mmm", "property": "effective masses", "method": {"name": "r²SCAN without spin–orbit coupling or phonons, as the bare bands' conductivity masses, averaged over each edge's carriers at 300 K", "program": "The DFT code and BoltzTraP2 26.3.1", "known_error": "In our tests against HSE06 with spin–orbit coupling, r²SCAN's mean masses were 8% off for the electrons of 12 semiconductors and 13% off for the holes of nine, which were mostly too light."}, "notes": ["A carrier's mass is the harmonic mean over directions.", "The distance to the next band is the least at one k-point, among the states within 0.1 eV of the edge.", "The remaining notes are on the crystal's structure and ground state.", "The gap in r²SCAN is typically 20 to 30% too narrow, by our tests."], "caution": "The crystal's structure or ground state is in some doubt; see the notes after the results.", "structure": {"cell": {"a": 5.556, "c": 3.98}, "sites": [["Mg", "1a", 0, 0, 0], ["Ac", "2e", 0, 0.5, 0.5], ["Ge", "1c", 0.5, 0.5, 0], ["O", "1b", 0, 0, 0.5], ["O", "1d", 0.5, 0.5, 0.5], ["O", "4j", 0.2638, 0.2638, 0]], "relaxed_in": "r²SCAN", "starting_structure": "a calculated one from the Alexandria database"}, "values": {"electron_mass_mₑ": 0.48, "electron_masses_by_direction_mₑ": {"in the ab plane": 0.49, "along c": 0.47}, "electron_density_of_states_mass_mₑ": 0.48, "effective_density_of_conduction_states_at_300_K_per_cm3": 8.4e+18, "conduction_bottom_at": "Γ", "distance_to_the_next_conduction_band_eV": 0.1, "hole_mass_mₑ": 1.1, "hole_masses_by_direction_mₑ": {"in the ab plane": 0.8, "along c": 3.2}, "hole_density_of_states_mass_mₑ": 2.6, "effective_density_of_valence_states_at_300_K_per_cm3": 1.1e+20, "valence_top_at": "X", "distance_to_the_next_valence_band_eV": 0.29}, "ground_state": {"method": "r²SCAN", "program": "dft", "energy_above_hull_meV_per_atom": 32, "magnetic_order": "none"}, "notes_on_the_results": {"notes": ["The remaining notes are on the crystal's structure and ground state.", "The crystal lies 32 meV per atom above another structure of this formula, one from our own calculations in space group Fm-3m."]}, "run_times": {"this_property": ["r²SCAN single point with band energies, 2 runs (10 atoms, 72 k-points): 13 s (bands at 58 k-points) and 22 s (bands at 139 k-points) on 4 vCPUs (Intel Xeon).", "r²SCAN single point with band energies, 4 runs (10 atoms, 72 k-points): from 8 s (bands at 254 k-points) to 22 s (bands at 320 k-points) on 16 vCPUs, summing to 56 s.", "BoltzTraP2, band interpolation and Boltzmann transport (10 atoms, 7 bands, 650 irreducible k-points): 31 s on 4 vCPUs (Intel Xeon).", "Together these used 19 vCPU-minutes."]}}